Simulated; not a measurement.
{"property": "capture of carriers at a defect's level", "host": "Hf₀.₅Zr₀.₅O₂ in hafnia's polar orthorhombic form, with Hf and Zr in alternate (001) planes", "formula": "HfZrO4", "space_group": "Pc", "defect": "a vacancy of O next to a vacancy of O", "symbol": "v_O–v_O", "level": "(+2/+1)", "lies_on": "site 2 of O's 4 kinds (2 Hf and 1 Zr at a mean 2.11 Å in the crystal) and site 4 of O's 4 kinds (2 Hf and 2 Zr at a mean 2.19 Å in the crystal)", "series": ["Capture at the levels of v_O–v_O in Hf₀.₅Zr₀.₅O₂ in hafnia's polar orthorhombic form, with Hf and Zr in alternate (001) planes", "Capture at the (+2/+1) level of v_O in Hf₀.₅Zr₀.₅O₂ in hafnia's polar orthorhombic form, with Hf and Zr in alternate (001) planes, alone and with a neighbouring defect"], "method": "Every value is calculated by DFT, and not measured, in our plane-wave PAW DFT code. Each is under its method's name: the screened hybrid HSE06; DD-r²SCAN, which is r²SCAN with a share of 1/ε∞ = 0.205 of unscreened exact exchange; the middle-range hybrid HISS; or plain r²SCAN, whose gap is too narrow. The cell has 144 sites, on r²SCAN's lattice, with one mean-value k-point and smooth cutoffs centred on 510 eV (HSE06 and HISS) and 540 eV (DD-r²SCAN and r²SCAN). Each charge's start came from a search of many sites, shapes and spins in r²SCAN and HSE06, on an earlier build. HSE06 relaxed those starts. To find two states that a downhill path joins, one charge's structure is then given the other charge and relaxed. Each method relaxed both states at those spins, and followed each along the line through the minima, with closed shells kept unpolarised. Lower electronic states were searched for at both minima's structures, and not at the other points. The points take a looser SCF tolerance than the default, which moved a test's energy by under 0.2 meV. Where the carrier leaves its orbital on the defect, the difference of the two curves is extended as a straight line. Levels have Kumagai and Oba's correction (Phys. Rev. B 89, 195205), and count from that method's own band edges. The ions beyond the cell are added, as a second vibration that a point charge displaces, to the relaxation energies, Huang–Rhys factors, light, barriers and cross-sections. Cross-sections follow Alkauskas, Yan and Van de Walle (Phys. Rev. B 90, 075202), on each method's anharmonic curves. All take HSE06's electron–phonon coupling with the bands within 26 meV of the edge, uncorrected for the cell's charge, and a point charge's Sommerfeld factor at HSE06's harmonic mean mass. That analysis is by our own code. There is no spin–orbit coupling, dispersion term, vibrational entropy or narrowing of the gap by vibrations.", "lab_check": {"result": "This kind missed most of the marks that were set before it was compared with measurements. Only its levels passed. The figures are HSE06's, mostly for Si, Ge and GaN, and no gate oxide or silicon nitride was checked.", "levels": "Passed in HSE06 and DD-r²SCAN, and missed in the other two. 55 of 57 were found, and missed by 0.13 eV on average (10% of the gap), and by up to 0.67. DD-r²SCAN's missed by 0.13, HISS's by 0.18 and r²SCAN's by 0.28. Differences within a host missed by 0.14 eV, which is 90% of their mean size, though those over 0.2 eV had the right sign in 93% of pairs. The only three in oxides (Ga₂O₃ and ZnO) were all about 0.4 eV too shallow (34 to 71% of their depth). HSE06's gaps of GaN and AlN are 8% too narrow, and the other hybrids' 5 to 16% too wide. Oxides' gaps may be further off.", "relaxation_energies": "Missed. 20 were too large by 0.17 eV on average (53% of the measured mean), as an offset and not a factor, and the other hybrids' were larger still. In GaN about 0.07 eV of that comes from how the measured ones are defined. Changes within a host were good to 28%, and those over 0.1 eV had the right sign in 96% of pairs. Ten phonon energies were 37% too low, largely as they leave out the ions beyond the cell.", "light": "Missed. All 16 energies were too low, by 0.45 eV on average (17%; DD-r²SCAN's missed by 12% and HISS's by 11%) and by up to 1.3 in ZnO, though changes over 0.2 eV within a host all had the right sign. Ten widths in GaN were within 11% on average, but their order was unreliable.", "cross_sections": "Missed badly. 30 of 44 got a value. The 16 that release under three times their relaxation energy were off by a median factor of 10, and by up to 10⁵. The other 14 were off by a median factor of about 6,000, and by up to 10¹⁰ or more, nearly all too low, as were all 7 at attractive centres.", "barriers": "Missed. The cross-sections' own had a value for only 11, which missed by 0.02 eV on average, or as much as their size. Of the 16 classical barriers on the curves, 8 were under 0.1 eV, and the rest were 0.12 to 2.3 eV. So a high barrier or a small cross-section here doesn't show that the real capture is slow."}, "known_error": "A random sample, of 69 levels of 25 defects, was repeated in HSE06 in a cell about twice as large, at one k-point. In gaps over 2 eV the levels moved by 0.3% of the gap on average, the relaxation energies by 1.5% of their mean and the barriers by 5% of theirs. In narrower gaps those were 1.3%, 7% and 27%, the last mostly in a few cases. Cross-sections typically moved under twofold, but at worst by over 10⁵ (in Ge). By the later, fuller set of those repeats, about one in nine distances between the minima, and one in seven Huang–Rhys factors, moved by 10% or more. Searching 26 crossings in all coordinates changed their barriers by about 20% of their mean, and lowered 5 by over 0.1 eV. In a small cell, VASP's HSE06 repeated 172 sums of the two relaxation energies to 0.3% of their mean in the wider gaps, and to 0.5% in the narrower. In one more it ended in another electronic state, and was 55% higher. A barrier that rests on an extended curve is rough. Searching 61 defects again, with three times the random moves, found a lower state at 7 of their 183 stable charges (4%).", "definitions": "Q is the mass-weighted distance along the straight line from the higher charge's minimum (x = 0) to the lower's (x = 1). A charge's relaxation energy is its energy at the other's structure above its own minimum. Its phonon energy is from the cell's curvature along Q about that minimum, and its Huang–Rhys factor counts the phonons in its relaxation. A barrier on the curves is the least classical energy at which the two states meet, with the carrier at its band's edge. Tunnelling or a crossing off the line can make a real activation energy far lower, and a repulsive centre's field adds to it. Marcus's is (released − λ)²/4λ, for the mean relaxation energy λ, where the two are within twofold. A capture is inverted if it releases more than the final charge's relaxation energy. Light's energies are vertical ones, between the level and that band's edge. They're given where they lie in the gap and both charges keep the carrier on the defect, and don't show that it glows. A width is at half height, for a Gaussian. It takes one vibration along the line for all those in the cell, and so is narrower than they would give wherever soft and stiff ones both take part. A cross-section is for direct capture by many phonons alone, into one final structure, and is the coefficient over √(3kT/m), with the density-of-states mass. It leaves out capture through excited or hydrogen-like states, other vibrations, Auger capture and light, so a real one can be far larger. The carrier is taken to be in its band, though many oxides trap holes by themselves. A host's atom between the sites, with an empty site beside it, has sometimes just swung aside by about 1 Å, with its bonds whole. A small v is a vacancy.", "notes_with_values_in_HSE06_unless_they_name_another_method": ["In this host HSE06 traps a hole with no defect, about 0.35 eV from its band's edge. So a defect binds one only by as much as its level is deeper than that.", "Some of these results are doubtful; see the notes after them."], "band_gap_eV": {"HSE06": 5.62, "DD-r²SCAN": 6.33, "HISS": 6.49, "r²SCAN": 4.47}, "level_above_valence_band_eV": {"HSE06": 3.85, "DD-r²SCAN": 4.18, "HISS": 4.47, "r²SCAN": 3.04}, "distance_between_the_minima_u½Å": {"HSE06": 3.73, "DD-r²SCAN": 3.72, "HISS": 3.72, "r²SCAN": 3.84}, "longest_move_of_an_atom_Å": {"HSE06": 0.35, "DD-r²SCAN": 0.34, "HISS": 0.33, "r²SCAN": 0.4}, "part_of_each_relaxation_energy_from_ions_beyond_the_cell_eV": 0.29, "states": [{"charge": 2, "net_spin_μB": 0, "structure_in_HSE06": "A 3-fold site of O is empty. A 4-fold site of O is empty. The two empty sites are 3.36 Å apart. Of the host's other atoms, these have drawn together: Hf–O from 3.28 to 2.75 Å.", "relaxation_energy_eV": {"HSE06": 1.19, "DD-r²SCAN": 1.23, "HISS": 1.28, "r²SCAN": 1.12}, "phonon_energy_meV": {"HSE06": 24, "DD-r²SCAN": 24, "HISS": 25, "r²SCAN": 23}, "Huang_Rhys_factor": {"HSE06": 41.0, "DD-r²SCAN": 42.0, "HISS": 43.0, "r²SCAN": 40.0}}, {"charge": 1, "net_spin_μB": 1, "structure_in_HSE06": "A 3-fold site of O is empty. A 4-fold site of O is empty. The two empty sites are 3.36 Å apart.", "relaxation_energy_eV": {"HSE06": 1.19, "DD-r²SCAN": 1.24, "HISS": 1.3, "r²SCAN": 1.11}, "phonon_energy_meV": {"HSE06": 24, "DD-r²SCAN": 25, "HISS": 26, "r²SCAN": 23}, "Huang_Rhys_factor": {"HSE06": 41.0, "DD-r²SCAN": 42.0, "HISS": 43.0, "r²SCAN": 39.0}}], "electron_capture": {"reaction": "v_O–v_O(+2) + e⁻ → v_O–v_O(+1)", "centre": "attractive", "energy_released_eV": {"HSE06": 1.77, "DD-r²SCAN": 2.15, "HISS": 2.02, "r²SCAN": 1.43}, "barrier_rests_on_an_extended_curve_in": "HSE06, DD-r²SCAN, HISS and r²SCAN", "barrier_on_the_curves_eV": {"HSE06": 0.09, "r²SCAN": 0.03}, "Marcus's_barrier_eV": {"HSE06": 0.07, "DD-r²SCAN": 0.17, "HISS": 0.1, "r²SCAN": 0.02}, "emitted_light_eV": {"HSE06": 0.58, "DD-r²SCAN": 0.91, "HISS": 0.72, "r²SCAN": 0.32}, "its_width_at_0_K_eV": {"DD-r²SCAN": 0.49, "HISS": 0.5}, "absorbed_light_that_frees_the_carrier_eV": {"HSE06": 2.96, "DD-r²SCAN": 3.37, "HISS": 3.3, "r²SCAN": 2.55}, "doubts_on_the_cross_section": "A value over 2.4e-14 cm² passes what s-wave scattering allows at 300 K, so it only shows that the capture is very fast.", "direct_multiphonon_cross_section_at_300_K_cm²": {"HSE06": 1.9e-14, "DD-r²SCAN": 1.2e-15, "HISS": 7.5e-15, "r²SCAN": 8.9e-14}, "its_range_among_the_hybrids_in_decades": 1.2, "in_HSE06": {"coupling_eV_per_u½Å": 0.015, "coupling_taken_at": "v_O–v_O(+1)", "Sommerfeld_factor_at_300_K": 18.0, "coefficient_at_300_K_cm³_per_s": 1.6e-07, "cross_section_cm²": {"150 K": 1.9e-14, "450 K": 2e-14}, "its_activation_energy_near_300_K_eV": 0.0}}, "hole_capture": {"reaction": "v_O–v_O(+1) + h⁺ → v_O–v_O(+2)", "centre": "repulsive", "energy_released_eV": {"HSE06": 3.85, "DD-r²SCAN": 4.18, "HISS": 4.47, "r²SCAN": 3.04}, "barrier_rests_on_an_extended_curve_in": "HSE06, DD-r²SCAN and HISS", "barrier_on_the_curves_eV": {"HSE06": "1.6 to over 2.5, by where the extension begins", "DD-r²SCAN": "1.9 to over 2.5, by where the extension begins", "HISS": "over 1.3", "r²SCAN": "not found, as the level stops moving"}, "Marcus's_barrier_eV": {"HSE06": 1.48, "DD-r²SCAN": 1.77, "HISS": 1.96, "r²SCAN": 0.83}, "emitted_light_eV": {"HSE06": 2.66, "DD-r²SCAN": 2.96, "HISS": 3.19, "r²SCAN": 1.92}, "its_width_at_0_K_eV": {"HSE06": 0.48, "DD-r²SCAN": 0.49, "HISS": 0.51, "r²SCAN": 0.46}, "absorbed_light_that_frees_the_carrier_eV": {"HSE06": 5.04, "DD-r²SCAN": 5.42, "HISS": 5.77, "r²SCAN": 4.15}, "no_cross_section": "The curves give none."}, "agreement_between_methods": {"the_level_lies": {"in the gap's upper half": "HSE06, DD-r²SCAN, HISS and r²SCAN"}, "the_electron's_capture_is": {"inverted": "HSE06, DD-r²SCAN, HISS and r²SCAN"}, "the_hole's_capture_is": {"inverted": "HSE06, DD-r²SCAN, HISS and r²SCAN"}, "range_of_λ_among_the_hybrids_as_percent_of_its_mean": 8}, "atoms_in_HSE06": {"orbital_that_takes_the_carrier": "By Löwdin's projections at x = 0.5 and one k-point, which can make like atoms differ, it has 28% on Zr3 (mostly d), 25% on Hf1 (mostly d) and 14% on Hf3 (mostly d), and 3% on the half of the atoms that is furthest from the defect.", "bonds_and_near_distances_that_change_most_Å_from_+2_to_+1": ["Hf1–O2 2.748 → 3.083", "Zr3–Hf1 4.169 → 3.937", "Hf3–O9 2.924 → 3.143", "Zr3–Hf3 3.798 → 3.613", "Hf1–Hf3 4.094 → 3.961", "Zr5–O1 2.312 → 2.190", "Zr4–O2 2.295 → 2.203", "O8–Hf1 2.046 → 2.123", "O10–Zr3 2.118 → 2.191"], "shortest_distances_between_a_vacancy's_neighbours_Å": ["Zr–Hf 3.26 → 3.35 (3.48 in the perfect crystal)", "Zr–Hf 3.42 → 3.39 (3.42 in the perfect crystal)", "Hf–Hf 3.40 → 3.45 (3.53 in the perfect crystal)", "Hf–Zr 3.49 → 3.50 (3.48 in the perfect crystal)", "Zr–Zr 3.58 → 3.58 (3.54 in the perfect crystal)", "Zr–Hf 3.80 → 3.61 (3.43 in the perfect crystal)"], "columns": "atom | place at x = 0, in Å from the defect's middle | move to x = 1, in Å | moments at x = 0 and 1, in μB | Bader charges likewise", "nearest_atoms": ["Hf1 | 1.15 -0.53 -0.07 | -0.01 0.07 -0.13 | 0.00 0.24 | 2.33 2.19", "Hf2 | -1.46 -2.70 -0.25 | -0.01 -0.01 0.00 | 0.00 0.00 | 2.62 2.60", "Zr1 | 0.83 -2.75 2.29 | -0.01 0.03 -0.04 | 0.00 0.00 | 2.20 2.10", "O1 | -0.45 3.37 -1.52 | -0.01 0.19 -0.02 | 0.00 0.03 | -1.41 -1.43", "Zr2 | -1.79 -0.32 2.27 | -0.05 -0.01 0.02 | 0.00 0.01 | 2.63 2.62", "O2 | -0.72 1.09 1.11 | -0.17 0.15 0.27 | 0.00 0.03 | -1.42 -1.41", "Hf3 | -1.70 2.41 -0.19 | 0.10 -0.01 -0.04 | 0.00 0.17 | 2.75 2.66", "O3 | -0.41 -1.18 -1.36 | -0.01 -0.07 -0.03 | 0.00 0.02 | -1.42 -1.43", "Zr3 | 0.88 2.44 -2.98 | -0.04 -0.05 0.08 | 0.00 0.24 | 2.71 2.51", "O4 | 2.58 0.76 -1.01 | 0.18 -0.08 0.01 | 0.00 0.03 | -1.40 -1.39", "O5 | -0.46 -1.37 3.49 | 0.00 0.01 -0.01 | 0.00 0.00 | -1.41 -1.41", "O6 | -0.96 -3.68 1.54 | -0.01 0.00 0.01 | 0.00 0.00 | -1.38 -1.38", "O7 | -2.75 -1.62 0.99 | -0.04 -0.04 0.01 | 0.00 0.00 | -1.39 -1.40", "O8 | 2.38 -1.74 1.03 | -0.01 0.03 -0.04 | 0.00 0.01 | -1.37 -1.39", "Zr4 | 0.82 2.34 2.27 | -0.01 0.00 0.00 | 0.00 0.02 | 2.75 2.74", "O9 | -3.49 0.78 1.45 | -0.10 -0.07 0.07 | 0.00 0.00 | -1.38 -1.37", "O10 | 2.40 3.38 -4.12 | -0.01 -0.02 0.02 | 0.00 0.01 | -1.38 -1.38", "Zr5 | -1.83 4.72 -2.78 | 0.00 -0.01 -0.01 | 0.00 0.01 | 2.75 2.75"]}, "curves_in_HSE06": {"columns": "x | Q in u½Å | the cell's energy in eV above its own minimum, of v_O–v_O(+2) | of v_O–v_O(+1). Brackets mark a point that the curve leaves out, as one charge's electrons are changing their state there or before it, and a dash one that wasn't obtained.", "points": ["-1.57 | -5.86 | 2.614 | –", "-1.17 | -4.37 | 1.413 | –", "-0.78 | -2.92 | 0.611 | –", "-0.39 | -1.45 | 0.146 | (1.485)", "0.00 | 0.00 | 0.000 | 0.903", "0.25 | 0.93 | 0.059 | 0.526", "0.50 | 1.87 | 0.232 | 0.240", "0.75 | 2.80 | 0.516 | 0.061", "1.00 | 3.73 | 0.906 | 0.000", "1.38 | 5.15 | (1.580) | 0.145", "1.77 | 6.61 | (2.318) | 0.603", "2.17 | 8.11 | – | 1.380", "2.66 | 9.93 | – | 2.384"]}, "host_crystal": {"primitive_cell_Å": ["0.0000 5.0511 0.0000", "-0.0077 0.0000 5.0781", "5.2654 0.0000 -0.0080"], "supercell_matrix": [[-2, 1, -1], [1, -2, -1], [-1, -2, 1]], "nearest_image_Å": 12.5, "means_over_directions_in_r²SCAN": {"optical_permittivity": 4.88, "static_permittivity": 23.6, "mean_longitudinal_optical_phonon_meV": 83}, "masses_of_one_band_and_valley_in_HSE06": {"electron": {"density_of_states": 1.8, "harmonic_mean": 1.8}, "hole": {"density_of_states": 2.5, "harmonic_mean": 1.7}}}, "notes_on_the_results": {"notes_with_values_in_HSE06_unless_they_name_another_method": ["At the other charge's structure v_O–v_O(+2) has a lower electronic state than the one whose values are given: by 0.16 eV in DD-r²SCAN (net spin 2 μB), 0.10 eV in HISS (net spin 2 μB) and 0.10 eV in r²SCAN (net spin 1.9 μB).", "In HSE06 and DD-r²SCAN the range of the hole's barrier includes an extension from a point at which two orbitals seem to mix, which tends to be too high.", "In r²SCAN the level stops moving along the line before it reaches the valence band. An excited state, which an extended curve may follow, or other motions could still take it there, so this doesn't show that holes are captured slowly."]}, "run_times": ["HSE06 relaxation and search for lower electronic states in our DFT code, 3 runs (142 atoms): 28 to 30 s each on one H100.", "HSE06 in our DFT code: both charges' relaxations, the points of both curves, and the searches for lower electronic states (142 atoms): 253 s on one H100.", "HSE06 relaxation of the perfect supercell, and band edges in the primitive cell, in our DFT code (144 atoms): 24 s on one H200.", "HSE06 electron–phonon couplings with the band edges in our DFT code (142 atoms): 146 s on one H100.", "DD-r²SCAN in our DFT code: both charges' relaxations, the points of both curves, and the searches for lower electronic states (142 atoms): 247 s on one H100.", "DD-r²SCAN relaxation of the perfect supercell, and band edges in the primitive cell, in our DFT code (144 atoms): 24 s on one H200.", "HISS in our DFT code: both charges' relaxations, the points of both curves, and the searches for lower electronic states (142 atoms): 281 s on one H100.", "HISS relaxation of the perfect supercell, and band edges in the primitive cell, in our DFT code (144 atoms): 34 s on one H200.", "r²SCAN in our DFT code: both charges' relaxations, the points of both curves, and the searches for lower electronic states (142 atoms): 1,476 s on 32 vCPUs (AMD EPYC 9755).", "r²SCAN relaxation of the perfect supercell, and band edges in the primitive cell, in our DFT code (144 atoms): 17 s on 32 vCPUs (AMD EPYC)."]}